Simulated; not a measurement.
{"formula": "LaTbNBr3", "space_group": "C2/m", "property": "orbital make-up of the electronic states", "method": {"name": "r²SCAN+rVV10, with Löwdin's projections of the states", "program": "our DFT code", "known_error": "In our tests on 61 crystals, our DFT code and VASP agreed within 0.05 eV on a centre and 1 point on a share nine times in ten, but another choice of orbitals often changes a share by 10 to 60% of itself, and typically moves a centre by 0.1 eV, or by 0.3 for an early metal's d and 0.7 for a metal's p."}, "notes": ["Our DFT code projects the states on free atoms' orbitals, made orthogonal by Löwdin's method, and our own script averages over energy, so counts and shares are approximate.", "A shell's centre is the mean energy of the middle 80% of its filled states, over all its element's atoms, and its marks are the means around their 10% and 90% points. Its count includes its share of the bonds, so a formally empty shell has one too.", "What a shell has below the lowest energy that is counted, as in the 2s bands of N, O and F, is left out, so its count can be short.", "Energies are from the valence-band top, and states are counted down to −12 eV. A shell may have gaps between its marks, so its centre is a mean and needn't be a level. Weight in a distant band can pull a mark far out, and the centre too.", "The shares of the highest filled and the lowest empty state are means over any states that are degenerate with them. Those within 0.3 eV can differ, since a flatter band nearby can outweigh that state.", "The rest of the states lies in shells that aren't named, such as most elements' outer s, or in no orbital, as between the atoms. Most metals' empty p shells aren't projected on, so their neighbours' counts and shares take in part of that weight.", "The d shells of La and Tb are wide enough to take in part of the neighbours' states, so their weight in the filled states can be too high.", "The f shell of La is empty in the free atom, so its count is mixed in from other states, and its weight in the filled states depends much on the projection.", "These states are calculated without spin–orbit coupling, which would split Br 4p.", "The remaining notes are on the crystal's structure and ground state.", "Tb is calculated as trivalent, with its 4f electrons held in the core, so their moment and levels are left out. Its PAW file is pslibrary's, regenerated with an added f projector that was set by agreement with VASP.", "The gap in r²SCAN+rVV10 is usually too narrow, but the 4f levels that are left out, above all Pr's and Tb's, can really lie inside a wide gap, and make the real one narrower still."], "structure": {"cell": {"a": 16.838, "b": 4.01, "c": 11.191, "beta": 119.42}, "sites": [["La", "4i", 0.1331, 0, 0.2875], ["Tb", "4i", 0.4171, 0, 0.043], ["N", "4i", 0.43, 0, 0.8513], ["Br", "4i", 0.0589, 0, 0.7525], ["Br", "4i", 0.2232, 0, 0.1104], ["Br", "4i", 0.3432, 0, 0.4829]], "relaxed_in": "r²SCAN+rVV10", "starting_structure": "a calculated one from the Open Quantum Materials Database"}, "values": {"filled_shells": {"La 5d": {"electrons_per_atom": 1.5, "centre_eV": -2.31, "lower_mark_eV": -6.5, "upper_mark_eV": -0.8}, "La 4f": {"electrons_per_atom": 0.2, "centre_eV": -1.3, "lower_mark_eV": -3.8, "upper_mark_eV": -0.4}, "Tb 5d": {"electrons_per_atom": 1.6, "centre_eV": -2.31, "lower_mark_eV": -6.9, "upper_mark_eV": -0.7}, "N 2p": {"electrons_per_atom": 4.0, "centre_eV": -1.02, "lower_mark_eV": -2.2, "upper_mark_eV": -0.4}, "Br 4p": {"electrons_per_atom": 5.3, "centre_eV": -2.62, "lower_mark_eV": -3.8, "upper_mark_eV": -1.5}}, "shares_within_0.3_eV_of_the_valence_band_top_percent": {"N 2p": 73, "Br 4p": 7, "Tb 5d": 6, "La 5d": 6, "La 4f": 4, "the rest": 4}, "shares_within_0.3_eV_of_the_conduction_band_bottom_percent": {"Tb 5d": 51, "La 5d": 17, "Br 4p": 15, "N 2p": 2, "La 4f": 2, "the rest": 12}, "shares_of_the_highest_filled_state_percent": {"N 2p": 75, "Br 4p": 7, "Tb 5d": 6, "La 4f": 4, "La 5d": 3, "the rest": 4}, "shares_of_the_lowest_empty_state_percent": {"Tb 5d": 52, "La 5d": 18, "Br 4p": 15, "La 4f": 1, "N 2p": 1, "the rest": 13}}, "ground_state": {"method": "r²SCAN+rVV10", "program": "our DFT code", "energy_above_hull_meV_per_atom": 32, "magnetic_order_without_4f_moments": "none"}, "run_times": {"this_property": ["Our DFT code, r²SCAN+rVV10 single point with density of states (12 atoms, 7×7×7 k-mesh, 15×15×15 k-mesh for the density of states): 4.0 min on 16 vCPUs (Intel Xeon)."]}}